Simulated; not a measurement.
{"formula": "Ca3Ta2O8", "space_group": "C2/c", "property": "Seebeck coefficient against doping and temperature", "of": {"carriers": "holes"}, "method": {"name": "Boltzmann equation at a constant relaxation time, on r²SCAN's bands with spin–orbit coupling", "program": "The DFT code and BoltzTraP2 26.3.1", "known_error": "In our only tests with gaps over 1 eV in r²SCAN, on three oxides and TiCoSb, whose gaps reach 2.2 eV, it fell short of all 14 measured coefficients, typically by a third. Our checks add no k-points between the lines that a note describes, so a value can occasionally be off by several times what they show, above all where many bands cross near an edge, as in a supercell."}, "notes": ["Each mass is that of one parabolic band with as many holes and the same conductivity or Seebeck coefficient.", "While one sign of carrier conducts, the coefficient depends on how the relaxation time changes with energy, and not on its length. The second set of values has scattering in proportion to the density of states, which in doped crystals missed measurements by more, nearly always falling short, and sometimes had the wrong sign.", "The highest power factor is sought among the dopings of 10¹⁷ to 10²¹ per cm³ that give the coefficient the carriers' own sign, and leave the Fermi level within 0.5 eV of the gap.", "Doping only moves the Fermi level in the static crystal's bands, which is crude at 10²¹ per cm³. Phonon drag and polarons are left out, and whether the crystal can be so doped or so heated isn't calculated.", "The remaining notes are on the crystal's structure and ground state.", "In a wide-gap oxide of Ti, V, Nb, Ta, Mo or W, the gap in r²SCAN is typically 0 to 15% below the measured edge of absorption, by our tests."], "caution": "Some of these results are doubtful; see the notes after them.", "structure": {"cell": {"a": 9.974, "b": 8.774, "c": 9.088, "beta": 113.41}, "sites": [["Ca", "4e", 0, 0.2223, 0.25], ["Ca", "8f", 0.1695, 0.0663, 0.0018], ["Ta", "8f", 0.0764, 0.3576, 0.6214], ["O", "8f", 0.023, 0.4199, 0.1122], ["O", "8f", 0.0602, 0.1583, 0.5293], ["O", "8f", 0.1228, 0.3117, 0.8566], ["O", "8f", 0.2227, 0.0955, 0.3169]], "relaxed_in": "r²SCAN", "starting_structure": "a calculated one from the Alexandria database"}, "values": {"net_doping_per_cm3": [1e+18, 1e+19, 1e+20, 1e+21], "seebeck_coefficient_microvolt_per_K": {"300 K": [729, 530, 331, 126], "600 K": [758, 559, 360, 153], "900 K": [776, 577, 378, 174]}, "seebeck_coefficient_with_scattering_by_density_of_states_microvolt_per_K": {"300 K": [753, 555, 356, 152], "600 K": [774, 576, 376, 166], "900 K": [780, 581, 382, 174]}, "seebeck_coefficient_by_axis_microvolt_per_K": {"best conducting": {"300 K": [731, 533, 333, 127], "600 K": [757, 559, 360, 152], "900 K": [772, 573, 374, 169]}, "second": {"300 K": [662, 464, 264, 55], "600 K": [739, 541, 344, 167], "900 K": [849, 651, null, 332]}, "third": {"300 K": [693, 495, 296, 102], "600 K": [813, 614, 418, 246], "900 K": [915, 717, null, 283]}}, "conductivity_over_relaxation_time_1e18_per_ohm_m_s": {"300 K": [0.0078, 0.078, 0.78, 7.3], "600 K": [0.0066, 0.066, 0.66, 6.1], "900 K": [0.0054, 0.054, 0.53, 4.9]}, "conductivity_over_relaxation_time_by_axis_1e18_per_ohm_m_s": {"best conducting": {"300 K": [0.023, 0.23, 2.2, 21], "600 K": [0.019, 0.19, 1.9, 18], "900 K": [0.016, 0.16, 1.5, 14]}, "second": {"300 K": [0.00055, 0.0055, 0.052, 0.31], "600 K": [0.00031, 0.0031, 0.03, 0.24], "900 K": [0.00028, 0.0028, 0.028, 0.3]}, "third": {"300 K": [0.00026, 0.0026, 0.025, 0.18], "600 K": [0.00021, 0.0021, 0.021, 0.2], "900 K": [0.00028, 0.0028, 0.028, 0.27]}}, "fermi_level_below_the_valence_band_top_eV": {"300 K": [-0.17, -0.11, -0.05, 0.03], "600 K": [-0.37, -0.25, -0.13, 0.0], "900 K": [-0.59, -0.41, -0.23, -0.04]}, "conductivity_mass_in_electron_masses": {"300 K": [3.6, 3.6, 3.6, 3.9], "600 K": [4.3, 4.3, 4.3, 4.6], "900 K": [5.2, 5.2, 5.3, 5.8]}, "seebeck_mass_in_electron_masses": {"300 K": [6.2, 6.2, 6.1, 4.8], "600 K": [3.9, 3.9, 3.8, 3.2], "900 K": [3.0, 3.0, 2.9, 2.5]}, "highest_power_factor_over_relaxation_time_1e10_W_per_m_K2_s": {"300 K": 14, "600 K": 15, "900 K": 15}, "doping_at_that_power_factor_per_cm3": {"300 K": 5e+20, "600 K": 7e+20, "900 K": 8e+20}, "seebeck_coefficient_at_that_power_factor_microvolt_per_K": {"300 K": 189, "600 K": 193, "900 K": 199}, "gap_of_these_bands_eV": 4.68}, "ground_state": {"method": "r²SCAN", "program": "dft", "energy_above_hull_meV_per_atom": 58, "magnetic_order": "none"}, "notes_on_the_results": {"notes": ["The bands have a gap of 4.68 eV, against a gap of 4.72 eV without spin–orbit coupling.", "Within 0.3 eV of their top, the valence bands have maxima at Γ (one valley) and at the zone-boundary point k = (1, 0, 0) (one valley, 0.23 eV lower). Here k is in the reciprocal axes of the conventional cell. Valleys with a barrier of under 15 meV between them count as one. Where two bands cross, the interpolation can make the crossing look like a valley.", "The sums count the calculated bands' states within 1.2 eV of the band edges, with BoltzTraP2's limit on the Fermi function's argument (fd._FD_XMAX) set to 60. For the second set, our script finds the mean squared velocity at each energy in bins of 0.005 meV, on up to eight randomly shifted k-meshes.", "BoltzTraP2 interpolated the bands from 1,098 k-points that symmetry leaves distinct, and misses further points near the edges by about 1 meV. The crystal's lattice planes lie up to 8.3 Å apart, so each k-point near a band edge was put on a line of 16 across the zone, at right angles to those planes. As a check, the sums were repeated with lines of half as many, and with a Fourier series that is smoother from one line to the next, each time with other random shifts. That changes the given tables of Seebeck coefficients and conductivities by 3% or less, with a coefficient's size taken as at least 86 μV/K and at most 500. Any that it changes by over 5%, or doesn't give, is null, as is an axis's coefficient wherever its conductivity is. So is any mass or power factor that rests on one, or itself changes by over 10%, or whose best doping isn't settled.", "The values without an axis are for grains of all orientations side by side. In so low a symmetry the axes are the conductivity's principal ones, which are found anew at each doping and temperature. It can conduct under 5% as well along the second and along the third as it does at best, so the coefficient there is of little use.", "The remaining notes are on the crystal's structure and ground state.", "Another structure of this formula, one from the Materials Project in space group I4_1/a, lies 33 meV per atom below the crystal."]}, "run_times": {"this_property": ["r²SCAN+SOC single point with band energies, 2 runs (26 atoms, 32 k-points): 52 s (bands at 42 k-points) and 2.0 min (bands at 132 k-points) on 16 vCPUs (AMD EPYC).", "r²SCAN+SOC single point with band energies, 6 runs (26 atoms, 32 k-points): from 2.2 min (bands at 161 k-points) to 5.5 min (bands at 162 k-points) on 16 vCPUs (Intel Xeon), summing to 23 min.", "BoltzTraP2, band interpolation and Boltzmann transport, 3 runs (26 atoms, 27 bands): from 31 s (554 irreducible k-points) to 46 s (1,098 irreducible k-points) on 4 vCPUs (AMD EPYC), summing to 1.9 min.", "BoltzTraP2, band interpolation and search for valleys (26 atoms, 27 bands, 134 irreducible k-points): 2 s on 4 vCPUs (Intel Xeon).", "Together these used 6.9 vCPU-hours."]}}